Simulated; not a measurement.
{"series": "N between the atoms in diamond, at each charge, as a scatterer of heat", "what_changes": "the charge", "about": "These values are gathered from the members' own records, and the series may have further members that aren't given here. A pair of members is compared in the methods that have both. The methods disagree on it if two put it in opposite orders, each by more than any stated margin, and it's otherwise too close to tell if one is within that margin. Signs are counted likewise. A percentage is null where the mean size is within the margin. Agreement between methods doesn't show that they're right.", "quantities": [{"quantity": "the thermal resistivity that 1e20 defects per cm³ add at 300 K, in m K/kW", "methods_and_checks": ["Each value is from VASP's force constants in that method, our T-matrix for one defect, and phono3py's Boltzmann equation, with our own sum over the three lowest branches. HSE06 and PBEsol take part of their force constants from r²SCAN, so the three aren't independent. Scattering by free carriers is left out, and for dopants that give them the measured added resistivity is typically four times r²SCAN's. For other impurities r²SCAN's is typically off by a factor of 1.6, either way. Both missed our pass mark of 1.5. Defects nearly always lower the conductivity, so the tally of signs says little here."], "members": [{"member": "a charge of +1", "note": "It's rough in PBEsol, for a reason that its own record gives.", "r²SCAN": 1.75, "HSE06": 1.48, "PBEsol": 1.27}, {"member": "a charge of 0", "r²SCAN": 0.855, "HSE06": 0.756, "PBEsol": 0.863}, {"member": "a charge of −1", "r²SCAN": 0.8, "HSE06": 0.693, "PBEsol": 0.784}], "agreement": {"all methods": {"on_each_member's_sign": {"agree": 3, "disagree": 0}, "on_each_pair's_order": {"agree": 3, "disagree": 0}}, "HSE06 against r²SCAN": {"on_each_member's_sign": {"agree": 3, "disagree": 0}, "on_each_pair's_order": {"agree": 3, "disagree": 0}, "mean_difference": -0.159, "mean_absolute_difference_as_percent_of_the_mean_size": 14.0, "mean_absolute_difference_in_changes_between_members_as_percent_of_their_mean_size": 18.0}, "PBEsol against r²SCAN": {"on_each_member's_sign": {"agree": 3, "disagree": 0}, "on_each_pair's_order": {"agree": 3, "disagree": 0}, "mean_difference": -0.163, "mean_absolute_difference_as_percent_of_the_mean_size": 14.8, "mean_absolute_difference_in_changes_between_members_as_percent_of_their_mean_size": 51.4}}}, {"quantity": "the fall in the conductivity, as a mean over directions, at 300 K with 1e20 defects per cm³, in per cent", "methods_and_checks": ["Each value is from VASP's force constants in that method, our T-matrix for one defect, and phono3py's Boltzmann equation, with our own sum over the three lowest branches. HSE06 and PBEsol take part of their force constants from r²SCAN, so the three aren't independent. Scattering by free carriers is left out, and for dopants that give them the measured added resistivity is typically four times r²SCAN's. For other impurities r²SCAN's is typically off by a factor of 1.6, either way. Both missed our pass mark of 1.5. Defects nearly always lower the conductivity, so the tally of signs says little here."], "members": [{"member": "a charge of +1", "note": "It's rough in PBEsol, for a reason that its own record gives.", "r²SCAN": 79.8, "HSE06": 78.8, "PBEsol": 73.8}, {"member": "a charge of 0", "r²SCAN": 65.8, "HSE06": 65.5, "PBEsol": 65.7}, {"member": "a charge of −1", "r²SCAN": 64.3, "HSE06": 63.5, "PBEsol": 63.5}], "agreement": {"margin": 1.0, "all methods": {"on_each_member's_sign": {"agree": 3, "disagree": 0}, "on_each_pair's_order": {"agree": 3, "disagree": 0}}, "HSE06 against r²SCAN": {"on_each_member's_sign": {"agree": 3, "disagree": 0}, "on_each_pair's_order": {"agree": 3, "disagree": 0}, "mean_difference": -0.7, "mean_absolute_difference_as_percent_of_the_mean_size": 1.0, "mean_absolute_difference_in_changes_between_members_as_percent_of_their_mean_size": 4.5}, "PBEsol against r²SCAN": {"on_each_member's_sign": {"agree": 3, "disagree": 0}, "on_each_pair's_order": {"agree": 3, "disagree": 0}, "mean_difference": -2.3, "mean_absolute_difference_as_percent_of_the_mean_size": 3.3, "mean_absolute_difference_in_changes_between_members_as_percent_of_their_mean_size": 38.1}}}]}